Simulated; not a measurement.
{"material": "amorphous SiO₂/largely crystalline HfO₂ with an oxide layer of 75% Ce and 25% V", "family": "dipole layers between amorphous silica and largely crystalline hafnia", "design": {"dopant": "V", "codopant": "Ce", "share": 75}, "added_cations_1e14_per_cm2": {"Ce": 5.44, "V": 1.81}, "method": "Learned potentials made this structure. NEP89 quenched the two films, and PET-MAD relaxed them, and then, with every mass set to 25 u, melted the middle of the stack at 5000 K, held it at 3200 K for 4.5 ps, cooled it to 1400 K in 9 ps and then to 100 K, and relaxed it. r²SCAN at 500 eV (PAW, Γ point, dipole correction) then relaxed it for up to 12 steps, towards 0.12 eV/Å. Atoms tagged 0 stayed where the potentials put them, and those tagged 2 moved as one body. The undoped stacks' and crystalline oxides' values were calculated beforehand in the DFT code, with the same PAW files. A threshold shift is the vacuum step of a blank, which is the same stack with a layer of HfO₂, less this stack's.", "check_against_measurements": "This method missed its check: for six elements, differences between mean shifts were 0.32 V off, where 0.25 was allowed and predicting no change gives 0.44. That supports a large change's direction, and not its size. The other quantities are unchecked. No measured shift was compared for Ce. No measured shift was compared for V.", "limits": "There is no silicon channel, gate metal or fixed charge, and the layer was put at the interface by hand. The potentials have no explicit long-range electrostatics. PET-MAD's energies favour large dipoles more than r²SCAN's do, so it probably exaggerates differences between layers. The slab's free faces can set its gap. The melt's height is fixed by an assumed volume for each oxide, which the added thickness mostly repeats.", "note": "This is one small glass. Its step scatters from glass to glass by 0.6 to 1.2 V, depending on the layer, so only the mean of many is a prediction. A state's shares are as the DFT code divides it among the atoms, and another division would give other shares.", "zero_of_the_shifts": "The blank only adds HfO₂ to HfO₂, which should shift nothing, yet its vacuum step lies 0.26 ± 0.05 V from that of the stack with no layer, for an unknown cause. So the zero of these shifts is unsure by about that much, and those from the blank were mostly more negative than the measured ones.", "threshold_shift_of_all_cells_V": {"mean": -0.461, "standard_error": 0.061, "cells": 122, "mean_from_the_stack_with_no_layer": -0.198}, "r2SCAN": {"vacuum_step_hafnia_less_silica_eV": -2.188, "slab_gap_eV": 1.881, "highest_filled_state_shares": {"Si": 0.0, "O": 0.95, "Hf": 0.04, "Ce": 0.0, "V": 0.0}, "lowest_empty_state_shares": {"Si": 0.0, "O": 0.04, "Hf": 0.0, "Ce": 0.96, "V": 0.0}, "threshold_shift_V": 0.255, "largest_force_left_eV_per_angstrom": 0.116, "dopants": {"Ce": {"effective_coordination_number": 4.7, "oxygen_bond_angstrom": 2.202, "share_of_its_oxygens_on_Si": 0.21, "share_of_its_oxygens_on_Hf": 0.68}, "V": {"effective_coordination_number": 4.14, "oxygen_bond_angstrom": 1.774, "share_of_its_oxygens_on_Si": 0.0, "share_of_its_oxygens_on_Hf": 0.64}}, "Si_O_Si_bridges": 45, "oxygens_on_one_Si": 6, "O_O_bonds": 0}, "structure_from_the_learned_potentials": {"cell_angstrom": [10.5, 10.5, 30.0], "elements": "Si O O O O Si Si O O O Si O Si O O Si Si O Si Si O O O O O O O Si O O Si O O O O O O O Si O Si Si O O Si O Si O O O O Si O O O O Si O O O Si O O Si O O Si O O Si Si Si O Hf Hf O O O O O O O O Hf O Hf O O O O O Hf O Hf O Hf O O O O O Hf Hf O O Hf Hf O O O O O Hf Hf O O O O Hf Hf O O O O Hf Hf O O O O Hf Hf O O Hf Hf O Hf Hf O O O Hf O O O Ce Ce O Ce O Ce O O O Ce O O O V O Ce O O O O O O V", "tags": "0000010110110111001010101011001011000011011001010110110111100001101001002212221211111122212121211221211122121112221111221221121112222221122122111111111111111111111111111", "positions_angstrom": [[2.89, 8.423, 5.957], [7.888, 6.806, 6.305], [8.286, 2.009, 7.283], [9.665, 8.575, 5.809], [4.387, 8.602, 5.381], [9.368, 3.682, 12.007], [6.776, 9.222, 8.838], [4.196, 3.305, 9.982], [0.108, 4.565, 12.656], [8.072, 8.752, 7.974], [9.436, 10.357, 12.481], [0.26, 5.768, 10.347], [1.938, 3.24, 7.024], [7.304, 10.498, 9.657], [8.582, 6.289, 13.191], [9.168, 5.772, 10.072], [1.843, 8.073, 8.498], [3.144, 2.26, 6.544], [8.235, 7.528, 12.22], [1.388, 6.0, 6.498], [6.283, 2.064, 10.722], [4.971, 0.527, 5.791], [1.886, 9.044, 12.708], [1.742, 9.541, 5.599], [8.511, 4.564, 10.933], [8.966, 5.626, 8.493], [8.546, 7.144, 10.677], [8.833, 6.214, 14.788], [0.643, 9.047, 7.956], [0.4, 2.81, 6.719], [0.325, 1.363, 10.332], [2.182, 4.626, 6.261], [4.104, 7.917, 11.684], [8.516, 3.074, 13.204], [7.006, 9.18, 5.546], [5.868, 2.868, 6.236], [1.496, 6.551, 8.03], [10.315, 5.756, 6.201], [2.48, 7.991, 11.658], [6.067, 8.202, 9.884], [8.16, 8.385, 6.38], [6.776, 0.582, 11.083], [7.974, 0.527, 12.148], [10.125, 0.452, 6.329], [8.85, 5.644, 6.87], [1.939, 1.665, 10.375], [0.329, 9.528, 6.419], [2.068, 8.214, 10.081], [4.987, 1.571, 8.295], [10.074, 2.572, 11.071], [1.907, 6.557, 12.203], [9.874, 1.693, 7.301], [10.406, 0.046, 11.176], [5.544, 10.144, 11.573], [2.157, 7.042, 5.521], [6.674, 7.919, 12.402], [5.547, 8.523, 11.398], [2.205, 4.184, 11.172], [9.206, 8.746, 12.684], [5.635, 9.435, 7.711], [4.702, 1.822, 6.702], [6.578, 3.609, 8.597], [3.113, 8.473, 7.574], [1.136, 5.282, 11.62], [4.898, 1.363, 14.157], [1.97, 3.516, 8.608], [2.599, 3.128, 10.042], [10.328, 1.296, 8.785], [8.047, 4.34, 6.405], [5.537, 2.643, 9.411], [7.188, 3.207, 7.127], [5.518, 9.542, 6.098], [3.467, 2.132, 22.791], [10.466, 0.661, 24.184], [1.684, 7.646, 19.182], [6.962, 2.131, 22.796], [5.212, 4.619, 24.561], [5.218, 7.06, 24.612], [5.154, 0.819, 20.563], [5.218, 9.868, 24.557], [8.673, 0.863, 20.628], [5.248, 6.072, 20.656], [0.055, 8.999, 19.137], [3.427, 10.216, 20.572], [1.972, 5.217, 16.569], [10.399, 5.05, 20.507], [10.464, 4.659, 22.604], [10.461, 7.383, 22.799], [10.472, 9.91, 22.6], [7.026, 1.114, 18.776], [1.719, 9.865, 24.555], [5.274, 7.559, 19.263], [3.464, 4.66, 22.605], [3.491, 4.999, 20.482], [10.464, 2.134, 22.798], [7.029, 4.945, 20.476], [1.759, 0.83, 20.933], [3.465, 7.38, 22.801], [8.712, 4.619, 24.56], [3.024, 7.401, 14.842], [6.969, 7.378, 22.793], [3.46, 6.566, 16.554], [8.796, 7.715, 19.192], [1.526, 3.467, 20.754], [1.719, 1.807, 24.607], [3.467, 0.661, 24.182], [3.308, 10.216, 17.112], [8.711, 7.063, 24.619], [1.953, 10.323, 15.734], [9.847, 4.084, 18.854], [8.639, 3.536, 20.928], [3.471, 9.905, 22.6], [6.965, 5.913, 24.188], [8.713, 3.249, 23.086], [0.099, 1.471, 19.253], [3.467, 6.436, 18.857], [10.249, 6.818, 15.261], [4.989, 9.815, 16.14], [6.964, 0.663, 24.187], [8.714, 8.499, 23.084], [5.314, 3.588, 20.925], [1.712, 4.615, 24.56], [8.719, 9.872, 24.552], [8.747, 6.165, 20.721], [8.692, 2.34, 19.085], [1.714, 8.496, 23.084], [1.878, 8.74, 20.924], [7.22, 0.325, 15.373], [7.005, 3.752, 18.76], [5.212, 1.812, 24.614], [5.214, 3.251, 23.086], [5.218, 8.497, 23.085], [1.708, 7.058, 24.613], [6.965, 9.909, 22.603], [10.46, 5.911, 24.189], [6.945, 10.257, 20.461], [2.967, 0.976, 18.842], [1.716, 3.249, 23.084], [3.462, 5.911, 24.191], [1.703, 6.05, 20.63], [8.713, 1.812, 24.613], [6.966, 4.656, 22.605], [10.477, 10.37, 20.578], [7.08, 6.359, 18.854], [0.01, 6.477, 18.754], [3.71, 9.067, 18.903], [6.967, 8.832, 16.443], [0.131, 4.704, 16.939], [7.434, 6.813, 15.419], [5.165, 2.326, 18.927], [2.162, 8.115, 17.197], [6.617, 5.049, 16.717], [1.439, 2.891, 17.832], [9.93, 0.438, 13.897], [4.409, 1.548, 16.912], [8.676, 2.019, 15.04], [3.432, 3.561, 19.132], [6.573, 2.777, 15.786], [8.781, 4.705, 15.485], [1.738, 2.275, 19.312], [4.715, 4.879, 16.424], [1.316, 8.577, 14.752], [8.645, 8.849, 20.909], [8.727, 8.34, 17.261], [5.328, 7.337, 17.158], [9.243, 2.396, 17.02], [5.229, 8.783, 20.972], [6.856, 8.922, 18.927], [5.609, 1.261, 15.552]]}, "structure_after_r2SCAN": {"cell_angstrom": [10.5, 10.5, 30.0], "elements": "Si O O O O Si Si O O O Si O Si O O Si Si O Si Si O O O O O O O Si O O Si O O O O O O O Si O Si Si O O Si O Si O O O O Si O O O O Si O O O Si O O Si O O Si O O Si Si Si O Hf Hf O O O O O O O O Hf O Hf O O O O O Hf O Hf O Hf O O O O O Hf Hf O O Hf Hf O O O O O Hf Hf O O O O Hf Hf O O O O Hf Hf O O O O Hf Hf O O Hf Hf O Hf Hf O O O Hf O O O Ce Ce O Ce O Ce O O O Ce O O O V O Ce O O O O O O V", "tags": "0000010110110111001010101011001011000011011001010110110111100001101001002212221211111122212121211221211122121112221111221221121112222221122122111111111111111111111111111", "positions_angstrom": [[2.89, 8.423, 5.957], [7.888, 6.806, 6.305], [8.286, 2.009, 7.283], [9.665, 8.575, 5.809], [4.387, 8.602, 5.381], [9.341, 3.78, 11.954], [6.776, 9.222, 8.838], [4.196, 3.333, 9.972], [0.124, 4.587, 12.622], [8.072, 8.752, 7.974], [9.412, 10.467, 12.491], [0.262, 5.829, 10.341], [1.938, 3.24, 7.024], [7.3, 10.486, 9.684], [8.702, 6.4, 13.136], [9.176, 5.871, 10.05], [1.843, 8.073, 8.498], [3.144, 2.26, 6.544], [8.279, 7.627, 12.176], [1.388, 6.0, 6.498], [6.252, 2.071, 10.72], [4.971, 0.527, 5.791], [1.938, 9.166, 12.637], [1.742, 9.541, 5.599], [8.478, 4.714, 10.944], [8.966, 5.626, 8.493], [8.606, 7.282, 10.63], [8.934, 6.406, 14.73], [0.643, 9.047, 7.956], [0.4, 2.81, 6.719], [0.296, 1.446, 10.326], [2.182, 4.626, 6.261], [4.118, 7.9, 11.692], [8.476, 3.201, 13.16], [7.006, 9.18, 5.546], [5.868, 2.868, 6.236], [1.496, 6.551, 8.03], [10.315, 5.756, 6.201], [2.499, 8.032, 11.647], [6.063, 8.199, 9.88], [8.16, 8.385, 6.38], [6.754, 0.599, 11.088], [7.941, 0.602, 12.17], [10.125, 0.452, 6.329], [8.85, 5.644, 6.87], [1.901, 1.76, 10.443], [0.329, 9.528, 6.419], [2.086, 8.224, 10.076], [4.987, 1.571, 8.295], [9.982, 2.669, 10.98], [1.857, 6.645, 12.235], [9.874, 1.693, 7.301], [10.381, 0.15, 11.199], [5.54, 10.141, 11.59], [2.157, 7.042, 5.521], [6.702, 7.932, 12.384], [5.554, 8.524, 11.389], [2.25, 4.305, 11.141], [9.2, 8.857, 12.702], [5.635, 9.435, 7.711], [4.702, 1.822, 6.702], [6.578, 3.609, 8.597], [3.113, 8.473, 7.574], [1.144, 5.353, 11.607], [5.021, 1.729, 14.06], [1.97, 3.516, 8.608], [2.598, 3.189, 10.05], [10.328, 1.296, 8.785], [8.047, 4.34, 6.405], [5.527, 2.654, 9.401], [7.188, 3.207, 7.127], [5.518, 9.542, 6.098], [3.534, 2.502, 22.688], [10.533, 1.031, 24.081], [1.739, 7.975, 19.083], [7.029, 2.501, 22.693], [5.278, 4.989, 24.458], [5.284, 7.43, 24.509], [5.212, 1.182, 20.453], [5.285, 10.238, 24.454], [8.728, 1.204, 20.55], [5.338, 6.442, 20.566], [0.123, 9.344, 19.034], [3.499, 10.567, 20.464], [2.083, 5.54, 16.561], [10.464, 5.396, 20.406], [10.53, 5.029, 22.501], [10.528, 7.752, 22.696], [10.539, 10.28, 22.497], [7.077, 1.446, 18.686], [1.786, 10.235, 24.452], [5.352, 7.912, 19.161], [3.531, 5.03, 22.503], [3.58, 5.361, 20.394], [10.531, 2.504, 22.695], [7.098, 5.296, 20.377], [1.838, 1.2, 20.834], [3.532, 7.75, 22.698], [8.779, 4.989, 24.457], [3.125, 7.666, 14.766], [7.036, 7.748, 22.69], [3.566, 6.886, 16.487], [8.869, 8.06, 19.094], [1.544, 3.816, 20.665], [1.786, 2.177, 24.505], [3.534, 1.031, 24.08], [3.367, 10.551, 17.014], [8.778, 7.433, 24.516], [2.028, 10.616, 15.626], [9.88, 4.431, 18.742], [8.712, 3.898, 20.833], [3.538, 10.275, 22.498], [7.032, 6.282, 24.085], [8.78, 3.619, 22.983], [0.157, 1.83, 19.195], [3.558, 6.781, 18.784], [10.344, 6.998, 15.22], [5.06, 10.184, 16.037], [7.031, 1.033, 24.084], [8.781, 8.869, 22.981], [5.384, 3.96, 20.809], [1.779, 4.985, 24.457], [8.786, 10.242, 24.449], [8.813, 6.524, 20.61], [8.751, 2.664, 19.011], [1.781, 8.866, 22.981], [1.951, 9.099, 20.809], [7.279, 0.602, 15.316], [7.068, 4.072, 18.679], [5.279, 2.182, 24.511], [5.281, 3.621, 22.983], [5.285, 8.867, 22.982], [1.775, 7.427, 24.511], [7.032, 10.278, 22.5], [10.527, 6.281, 24.086], [7.003, 10.603, 20.357], [3.018, 1.303, 18.738], [1.782, 3.619, 22.981], [3.529, 6.28, 24.088], [1.775, 6.396, 20.532], [8.78, 2.182, 24.51], [7.033, 5.026, 22.502], [10.55, 10.721, 20.479], [7.155, 6.676, 18.716], [0.084, 6.811, 18.658], [3.82, 9.42, 18.786], [7.045, 9.105, 16.328], [0.244, 4.988, 16.868], [7.552, 7.044, 15.351], [5.22, 2.668, 18.8], [2.251, 8.43, 17.108], [6.749, 5.274, 16.645], [1.499, 3.19, 17.727], [9.94, 0.553, 13.895], [4.413, 1.889, 16.786], [8.746, 2.222, 15.007], [3.462, 3.871, 19.096], [6.646, 3.041, 15.827], [8.864, 4.906, 15.438], [1.814, 2.622, 19.238], [4.817, 5.174, 16.476], [1.377, 8.841, 14.68], [8.717, 9.203, 20.805], [8.822, 8.652, 17.139], [5.389, 7.709, 17.05], [9.285, 2.66, 16.978], [5.307, 9.143, 20.864], [6.954, 9.249, 18.818], [5.653, 1.543, 15.485]]}, "run_times": ["melt and quench of 2 cells with the learned potential PET-MAD, 64 runs (169 atoms): 2,076 to 7,426 s each on 4 vCPUs (AMD EPYC, Intel Xeon).", "r²SCAN relaxation, 126 runs (169 atoms): 527 to 4,284 s each on 16 vCPUs (AMD EPYC, Intel Xeon).", "HSE06 single point, 4 runs (169 atoms): 1,064 to 1,341 s each on 16 vCPUs (AMD EPYC, Intel Xeon).", "r²SCAN relaxation, with no result as it passed its time limit: 21,604 s on 16 vCPUs (Intel Xeon)."]}